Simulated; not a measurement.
{"formula": "MnTiS3", "space_group": "R-3", "property": "effective masses", "method": {"name": "r²SCAN without spin–orbit coupling or phonons, as the bare bands' conductivity masses, averaged over each edge's carriers at 300 K", "program": "The DFT code and BoltzTraP2 26.3.1", "known_error": "We have no test on magnets, whose masses depend strongly on the functional."}, "notes": ["A carrier's mass is the harmonic mean over directions.", "The distance to the next band is the least at one k-point, among the states within 0.1 eV of the edge.", "The moments are held in their order, which a real crystal may have lost at 300 K. Another order, even of nearly the same energy, can halve or double a heavy mass.", "Coordinates of k are in the reciprocal axes of the conventional cell.", "The remaining notes are on the crystal's structure and ground state.", "r²SCAN can choose the wrong magnetic order, or give one to a crystal that really has none."], "caution": "Some of these results are doubtful; see the notes after them.", "structure": {"cell": {"a": 6.135, "c": 17.016}, "sites": [["Mn", "6c", 0, 0, 0.153], ["Ti", "6c", 0, 0, 0.3417], ["S", "18f", -0.0126, 0.3104, 0.7482]], "relaxed_in": "r²SCAN", "starting_structure": "a calculated one from the Alexandria database"}, "values": {"electron_mass_mₑ": 1.9, "electron_masses_by_direction_mₑ": {"in the ab plane": 1.8, "along c": 2.1}, "electron_density_of_states_mass_mₑ": 8.3, "effective_density_of_conduction_states_at_300_K_per_cm3": 6e+20, "conduction_bottom_at": "zone-boundary point k = (0.5, 0, 0.5)", "distance_to_the_next_conduction_band_of_its_spin_eV": 0.04, "hole_mass_mₑ": 1.5, "hole_masses_by_direction_mₑ": {"in the ab plane": 1.9, "along c": 1.1}, "hole_density_of_states_mass_mₑ": 5.9, "effective_density_of_valence_states_at_300_K_per_cm3": 3.6e+20, "valence_top_at": "near k = (0.43, 0.02, 0.69)", "distance_to_the_next_valence_band_of_its_spin_eV": 0.0}, "ground_state": {"method": "r²SCAN", "program": "dft", "energy_above_hull_meV_per_atom": 37, "magnetic_order": "antiferromagnetic"}, "notes_on_the_results": {"notes": ["HSE06 puts the valence top at zone-boundary point k = (0, 0, 1.5), so the holes' masses may differ from these.", "The gap of these bands, 0.76 eV, is well under HSE06's, 1.50, but HSE06 can overstate the gaps of such compounds, so either may be the nearer.", "The remaining notes are on the crystal's structure and ground state.", "Without a U, the gap in r²SCAN of a compound with moments on an open d shell can be several times too narrow."]}, "run_times": {"this_property": ["r²SCAN single point with band energies, 6 runs (10 atoms, 6×6×6 k-mesh, spin-polarised): from 11 s (bands at 2 k-points) to 38 s (bands at 265 k-points) on 16 vCPUs (AMD EPYC), summing to 2.8 min.", "BoltzTraP2, band interpolation and Boltzmann transport (10 atoms, 12 bands, 568 irreducible k-points): 10 s on 4 vCPUs (AMD EPYC).", "Together these used 45 vCPU-minutes."]}}